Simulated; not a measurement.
{"formula": "IrS2", "space_group": "Pnma", "property": "point defect", "of": {"defect": "As on S's site", "site": ["S", "4c", 0.2633, 0.25, 0.6792]}, "method": {"name": "DD-RSH-CAM supercell at one k-point, with the atoms held where r²SCAN left them after a search in PBEsol, and corrected for its size", "program": "VASP 6.6.1, with our DFT code for the band gap and the permittivities, and pydefect 0.10.1 for the correction", "known_error": "Four deep acceptors' levels were 0.4 to 1.2 eV deeper than measured."}, "notes": ["This method can miss carriers that trap themselves on low-spin Co in its oxides, so it may miss one on Ir here, and a shallow level may in truth be deep.", "Only the nearest neighbours are listed, so longer bonds may be left out.", "A shallow level's depth isn't the hybrid's own, since the model takes its mass and permittivity from the study in r²SCAN."], "caution": "Some of these results are doubtful; see the notes after them.", "structure": {"cell": {"a": 19.949, "b": 3.58, "c": 5.655}, "sites": [["Ir", "4c", 0.0773, 0.25, 0.0733], ["Ir", "4c", 0.3038, 0.25, 0.0588], ["S", "4c", 0.1237, 0.25, 0.4531], ["S", "4c", 0.2633, 0.25, 0.6792], ["S", "4c", 0.3591, 0.25, 0.4366], ["S", "4c", 0.4914, 0.25, 0.723]], "relaxed_in": "r²SCAN", "starting_structure": "a measured one from the Crystallography Open Database"}, "values": {"host_band_gap_eV": 0.97, "stable_charges": [0, -1], "transition_levels": [{"charges": "0/-1", "above_valence_band_eV": 0.05, "below_conduction_band_eV": 0.92, "kind": "shallow acceptor"}]}, "ground_state": {"method": "r²SCAN", "program": "our DFT code", "energy_above_hull_meV_per_atom": 0, "magnetic_order": "none"}, "notes_on_the_results": {"notes": ["Charges from +1 to −1 were calculated, in a supercell of 96 atoms whose images lie 9.1 Å apart. There, at one mean-value k-point, away from Γ, VASP relaxed ten defect structures with PBEsol, and then, with r²SCAN, the best at each charge that the defect held. A relaxation stops, often at its first step in the second functional, once it is predicted to gain under 4 meV more in the first or 8 meV in the second, and that gain is counted. One that runs out of steps may have up to 50 meV left. The size correction (after Kumagai and Oba) uses a static permittivity of 14.5 to 18.8 by axis. Of three sites it is on the one that is lowest at a charge of −1, by 0.00 and 0.93 eV in PBEsol. Its other charges were started only there, and on another site its levels may differ. Of the four sites that S has, only three were calculated.", "VASP then ran DD-RSH-CAM on two of the defect's structures and on the perfect cell, with the atoms held. Those are the states that were stable in r²SCAN or might become so, and the hybrid hasn't tested any other charge. The valence-band top is the perfect cell's highest level, moved by r²SCAN's step from its k-point to the true top, and the gap of 1.0 eV is DD-RSH-CAM's by our DFT code. These values leave out spin–orbit coupling, which hardly changes the ground state's gap. DD-RSH-CAM's share of exact exchange falls from 100% at short range to 7% at long range, which is the inverse of the crystal's electronic permittivity, and is half way between at 0.3 Å. Where a band edge is made of d levels whose shell isn't full, DD-RSH-CAM's gap can be far too wide: by 1 to 3 eV in the monoxides from MnO to NiO (Liu et al., 2020, J. Phys.: Condens. Matter 32, 015502). In our tests it is 0.7 eV too wide in TiO₂, whose shell is empty, and in LiCoO₂, whose cobalt has no moment, it is 6.5 eV where HSE06 gives 4.2.", "As the Fermi level rises through the gap, the defect's charge goes from 0 to −1. (0/−1) is shallow: no deeper state of its hole was found, and a hydrogen-like model with a calculated band mass of 1 free-electron masses binds it by roughly 0.053 eV. No positive state was found to be stable in the gap.", "Counting from the valence-band top, the study from r²SCAN's energies, in HSE06's gap of 1.1 eV, has (0/−1) shallow, about 0.053 eV from the valence-band top by a hydrogen-like model.", "At a charge of −1, it has 1 S at 2.30 Å and 3 Ir at 2.36 to 2.39 Å, where S had 3 Ir at 2.29 to 2.34 Å and 1 S at 2.35 Å.", "In DD-RSH-CAM some of the charge is in a band at a charge of 0, so that state is left out.", "These further numbers aren't settled. A state at a charge of 0 isn't counted, since some of the charge is in a band. If it is counted, then by DD-RSH-CAM's own states, at 0 and −1, (0/−1) lies 0.07 eV above the valence-band top. The energy of so spread a hole depends on the cell. At its one k-point, the perfect crystal's highest filled level lies 0.18 eV below the valence-band top, and the hole gains up to 0.11 eV by exchange with itself.", "The remaining notes are on the crystal's structure and ground state.", "Only estimates put some other structures of this formula higher, so one may still be lower. They rest partly on stored DFT results in our DFT code's r²SCAN, and partly on a structure that a learned potential relaxed, and DFT didn't.", "At its size, the gap in r²SCAN is typically 20 to 40% too narrow, by our tests, and can be under half the real one."]}, "run_times": {"this_property": ["Our DFT code, r²SCAN DFPT permittivity and Born charges with their ground state (24 atoms, 96 k-points, further k-points of its own for the field's response): 1.8 min on 16 vCPUs (AMD EPYC).", "Our DFT code, RPA@r²SCAN dielectric matrix at one q-point with its ground state (24 atoms, 4 k-points, 1,685 empty bands, 150 eV screening cutoff): 1.7 min on 16 vCPUs (AMD EPYC).", "Our DFT code, DD-RSH-CAM single point, 2 runs (24 atoms, 42 k-points): 1.8 to 2.6 min each on 32 vCPUs (AMD EPYC).", "Our DFT code, DD-RSH-CAM's screened stand-in single point with band energies (24 atoms, 42 k-points, bands at 4 k-points): 3.9 min on 32 vCPUs (AMD EPYC).", "Our DFT code, r²SCAN single point (24 atoms, 24 k-points): 14 s on 4 vCPUs (AMD EPYC).", "Our DFT code, HSE06 single point with band energies (24 atoms, 42 k-points, bands at 4 k-points): 3.2 min on 32 vCPUs (AMD EPYC).", "Our DFT code, r²SCAN single point with band energies (24 atoms, 80 k-points, bands at 4 k-points): 9 s on 16 vCPUs (AMD EPYC).", "Our DFT code, r²SCAN DFPT Γ-point phonons, permittivity and Born charges with their ground state (24 atoms, 96 k-points, further k-points of its own for the field's response): 4.4 min on 16 vCPUs (AMD EPYC).", "pydefect, finite-size charge corrections, 10 runs: 2 to 4 s each on 4 vCPUs, summing to 23 s.", "Its runs, timed or not, include those on the perfect crystal, and the semilocal search for the defect's structures."]}}